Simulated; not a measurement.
{"formula": "NiIn", "space_group": "Pm-3m", "property": "plasma frequency and Fermi velocity", "method": {"name": "r²SCAN", "program": "The DFT code and BoltzTraP2 26.3.1", "known_error": "In our tests on 28 metals, its plasma frequencies missed the measured ones by 13% in the median and were mostly too high, most of all in the magnets Fe and FeSn, at 1.7 and 2.6 times the measured."}, "notes": ["BoltzTraP2 interpolated the bands from 231 irreducible k-points. The sums over the Fermi surface are at 300 K, without spin–orbit coupling. The plasma frequency is Drude's, unscreened. All electrons are taken to have one mean free path λ, which isn't calculated. Correlations that make electrons heavier are left out.", "The remaining notes are on the crystal's structure and ground state.", "A real form can lie above another if it is made at high pressure or temperature. DFT can also misrank two forms, as r²SCAN puts rutile above anatase, and hcp Co above bcc."], "caution": "The crystal's structure or ground state is in some doubt; see the notes after the results.", "values": {"plasma_frequency_eV": 7.02, "rms_fermi_velocity_1e5_m_per_s": 8.18, "resistivity_times_mean_free_path_1e-16_ohm_m2": 8.2}, "structure": {"cell": {"a": 3.114}, "sites": [["Ni", "1a", 0, 0, 0], ["In", "1b", 0.5, 0.5, 0.5]], "relaxed_in": "r²SCAN", "starting_structure": "a calculated one from the Materials Project"}, "ground_state": {"method": "r²SCAN", "program": "dft", "energy_above_hull_meV_per_atom": 106, "magnetic_order": "none"}, "notes_on_the_results": {"notes": ["The remaining notes are on the crystal's structure and ground state.", "The crystal lies 106 meV per atom above another structure of this formula, one from the Materials Project in space group P6/mmm."]}, "run_times": {"this_property": ["r²SCAN single point with band energies, 3 runs (2 atoms, 1,458 k-points): from 2 s (bands at 110 k-points) to 3 s (bands at 320 k-points) on 4 vCPUs (AMD EPYC), summing to 8 s.", "BoltzTraP2, band interpolation and Boltzmann transport, 2 runs (2 atoms, 2 bands): 7 s (110 irreducible k-points) and 7 s (231 irreducible k-points) on 4 vCPUs (Intel Xeon).", "Together these used 88 vCPU-seconds."]}}